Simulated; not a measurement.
{"formula": "K4Ce3S8", "space_group": "R-3m", "property": "relaxed structure and formation energy", "method": {"name": "r²SCAN+rVV10", "program": "dft", "known_error": "On compounds with a large volume per atom in our tests, it missed measured formation enthalpies by 0.06 eV per atom and volumes by 1.7% on average. Its competing phases and elements may have used any of our builds. Put on one zero, their energies agreed within 0.13 meV per atom in nine of ten, but about one magnetic run in fifty ended in another state."}, "notes": ["A learned potential took the relaxation's first steps, and DFT finished it. No distortion of lower symmetry was looked for, except any that an order of spins or orbitals brings, so the crystal may be unstable against one.", "The hull is built from a list of measured and predicted phases of these elements, in the same method. Most of those were relaxed by a learned potential and then loosely by DFT, which in a few left the potential's cell as it was.", "A label such as K1 counts that element's sites, in the structure's order.", "The formation energy is relative to bcc K, fcc Ce and orthorhombic S₈.", "Our list of phases has no other structure of this formula, so none was compared.", "r²SCAN leaves the 4f electron of trivalent Ce at the Fermi level, which can make an insulator a metal. A partly filled 4f shell has several states in r²SCAN, and a calculation can end in one that is up to 0.1 eV per atom above the lowest.", "The gap in r²SCAN+rVV10 is typically 20 to 30% too narrow, by our tests."], "caution": "Some of these results are doubtful; see the notes after them.", "values": {"formation_energy_eV_per_atom": -1.798, "energy_above_hull_meV_per_atom": 103, "cohesive_energy_eV_per_atom": 4.55, "band_gap_eV": 1.23, "gap_is_direct": false, "least_direct_gap_eV": 1.24, "density_g_per_cm3": 3.0, "volume_Å3_per_atom": 30.75, "magnetic_order": "none", "dimensions_of_bonding": 3, "is_polar": false, "nearest_neighbours_Å": {"Ce–S": 2.73, "K–S": 3.01}, "neighbours": {"K1": "6 S at 3.20 Å", "K2": "6 S at 3.03 Å [KS₆ octahedron, angles 82 to 98°]", "K3": "4 S (1 at 3.01 and 3 at 3.20 Å) [KS₄, with angles of 91 and 124°]", "Ce": "6 S (4 at 2.73 and 2 at 2.77 Å) [CeS₆ octahedron, angles 82 to 98°]", "S1": "3 Ce at 2.77 Å and 1 K at 3.01 Å", "S2": "2 Ce at 2.73 Å (99° apart) and 3 K (1 at 3.03 and 2 at 3.20 Å)"}, "shortest_distances_of_other_pairs_Å": {"K–K": 3.3}, "lowest_mixture_of_other_formulas": [{"formula": "K2CeS3", "space_group": "C2/m", "share_of_atoms": 0.533, "formation_energy_eV_per_atom": -1.848, "structure_is_from": "Alexandria"}, {"formula": "KCeS2", "space_group": "R-3m", "share_of_atoms": 0.267, "formation_energy_eV_per_atom": -2.144, "structure_is_from": "the Materials Project"}, {"formula": "KCe2S6", "space_group": "Immm", "share_of_atoms": 0.2, "formation_energy_eV_per_atom": -1.72, "structure_is_by_analogy": true}], "energy_above_that_mixture_meV_per_atom": 103}, "structure": {"cell": {"a": 8.317, "c": 23.105}, "sites": [["K", "3a", 0, 0, 0], ["K", "3b", 0, 0, 0.5], ["K", "6c", 0, 0, 0.3574], ["Ce", "9d", 0.5, 0, 0.5], ["S", "6c", 0, 0, 0.2269], ["S", "18h", 0.1499, 0.8501, 0.1025]], "relaxed_in": "r²SCAN+rVV10", "before_relaxation": {"source": "a calculated one from the Alexandria database", "space_group": "R-3m", "cell": {"a": 8.394, "c": 23.359}, "sites": [["K", "3a", 0, 0, 0], ["K", "3b", 0, 0, 0.5], ["K", "6c", 0, 0, 0.3567], ["Ce", "9d", 0.5, 0, 0.5], ["S", "6c", 0, 0, 0.226], ["S", "18h", 0.1491, 0.8509, 0.1034]]}}, "notes_on_the_results": {"notes": ["Through its 6 S, Ce shares edges with 4 Ce. That count leaves out K.", "No moments survive from a start with parallel spins.", "The band gap is indirect, from a point near k = (0.35, 0.35, 0) to the zone-boundary point k = (0, 0, 1.5). The least direct gap lies at a point near k = (0.35, 0.35, 0). Here k is in the reciprocal axes of the conventional cell.", "Its Ce comes out tetravalent, with no moment, which is doubtful in a compound without N, O, F or Cl: in our tests Ce was trivalent in all 30 such compounds that had a gap and a measured structure, though most of their formulas ask for that. So the real crystal, if it exists, may have moments on Ce, and then a narrower gap or none, whatever the method's usual error."]}, "run_times": {"relaxation_and_ground_state": ["The learned potential PET-MAD, first guess at the structure, which DFT may not use (15 atoms): 13 s on 4 vCPUs (Intel Xeon).", "r²SCAN+rVV10 single point, 2 runs (15 atoms): 22 s (25 k-points, spin-polarised) and 25 s (108 k-points) on 4 vCPUs (Intel Xeon).", "r²SCAN+rVV10 relaxation (15 atoms, 25 k-points, 4 steps): 7 s on 16 vCPUs (Intel Xeon).", "r²SCAN+rVV10 single point with band energies, 3 runs (15 atoms, 25 k-points): from 9 s (bands at 19 k-points) to 14 s (bands at 29 k-points) on 16 vCPUs (Intel Xeon), summing to 33 s.", "Together these used 15 vCPU-minutes."]}}